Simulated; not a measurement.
{"formula": "Rb2ReI4Br2", "space_group": "C2/m", "property": "orbital make-up of the electronic states", "method": {"name": "r²SCAN+rVV10, with Löwdin's projections of the states", "program": "our DFT code", "known_error": "In our tests on 61 crystals, our DFT code and VASP agreed within 0.05 eV on a centre and 1 point on a share nine times in ten, but another choice of orbitals often changes a share by 10 to 60% of itself, and typically moves a centre by 0.1 eV, or by 0.3 for an early metal's d and 0.7 for a metal's p."}, "notes": ["Our DFT code projects the states on free atoms' orbitals, made orthogonal by Löwdin's method, and our own script averages over energy, so counts and shares are approximate.", "A shell's centre is the mean energy of the middle 80% of its filled states, over all its element's atoms, and its marks are the means around their 10% and 90% points. Its count includes its share of the bonds, so a formally empty shell has one too.", "Energies are from the valence-band top, and states are counted down to −12 eV, or −17 for Rb 4p, I 5p and Br 4p. A shell may have gaps between its marks, so its centre is a mean and needn't be a level. Weight in a distant band can pull a mark far out, and the centre too.", "The shares of the highest filled and the lowest empty state are means over any states that are degenerate with them. Those within 0.3 eV can differ, since a flatter band nearby can outweigh that state.", "The rest of the states lies in shells that aren't named, such as most elements' outer s, or in no orbital, as between the atoms. Most metals' empty p shells aren't projected on, so their neighbours' counts and shares take in part of that weight.", "These states are calculated without spin–orbit coupling, which would split Br 4p, I 5p, Rb 4p and Re 5d.", "The remaining notes are on the crystal's structure and ground state.", "Without a U, the gap in r²SCAN+rVV10 of a compound with moments on an open d shell can be several times too narrow.", "With spin–orbit coupling a gap in r²SCAN+rVV10 is usually too narrow, so it needn't be nearer the real one than the gap without.", "The magnetic orders were compared without spin–orbit coupling, which is strong on Re, and can change which is lowest.", "r²SCAN+rVV10 can choose the wrong magnetic order, or give one to a crystal that really has none."], "structure": {"cell": {"a": 11.169, "b": 11.42, "c": 7.639, "beta": 137.14}, "sites": [["Rb", "4h", 0, 0.2272, 0.5], ["Re", "2a", 0, 0, 0], ["I", "4g", 0, 0.2399, 0], ["I", "4i", 0.2809, 0, 0.0768], ["Br", "4i", 0.2076, 0, 0.4794]], "relaxed_in": "r²SCAN+rVV10", "starting_structure": "a calculated one from the Alexandria database"}, "values": {"filled_shells": {"Rb 4p": {"electrons_per_atom": 6.0, "centre_eV": -10.18, "lower_mark_eV": -10.2, "upper_mark_eV": -10.1}, "Re 5d": {"electrons_per_atom": 5.4, "centre_eV": -2.72, "lower_mark_eV": -4.0, "upper_mark_eV": -0.4}, "I 5p": {"electrons_per_atom": 5.4, "centre_eV": -1.73, "lower_mark_eV": -3.6, "upper_mark_eV": -0.5}, "Br 4p": {"electrons_per_atom": 5.4, "centre_eV": -2.34, "lower_mark_eV": -4.2, "upper_mark_eV": -0.7}}, "shares_within_0.3_eV_of_the_valence_band_top_percent": {"I 5p": 60, "Re 5d": 27, "Br 4p": 12, "the rest": 1}, "shares_within_0.3_eV_of_the_conduction_band_bottom_percent": {"Re 5d": 77, "I 5p": 12, "Br 4p": 7, "the rest": 4}, "shares_of_the_highest_filled_state_percent": {"Re 5d": 41, "I 5p": 41, "Br 4p": 17, "the rest": 1}, "shares_of_the_lowest_empty_state_percent": {"Re 5d": 80, "Br 4p": 10, "I 5p": 4, "the rest": 6}}, "ground_state": {"method": "r²SCAN+rVV10", "program": "our DFT code", "energy_above_hull_meV_per_atom": 2, "magnetic_order": "antiferromagnetic"}, "notes_on_the_results": {"notes": ["The highest energy at which Rb 4p holds most of the states is −10.07 eV, and the next band begins 4.90 eV above that."]}, "run_times": {"this_property": ["Our DFT code, r²SCAN+rVV10 single point with density of states (18 atoms, 48 k-points, 320-point k-mesh for the density of states, spin-polarised): 4.7 min on 16 vCPUs (Intel Xeon)."]}}